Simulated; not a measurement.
{"formula": "Al2SiSe", "space_group": "I-42d", "property": "electronic permittivity and Born charges", "method": {"name": "HSE06 perturbation theory, with the ions held, on the structure from r²SCAN", "program": "dft", "known_error": "In our tests of HSE06 on 19 crystals without moments, the electronic permittivity was typically 2% from the measured one, and at worst 35% too low."}, "notes": ["The indices and the reflectance, at normal incidence, hold well below the gap and above the vibrations, and the polarisability is by Clausius and Mossotti's relation. A single permittivity is a mean over directions, and the single index and the reflectance follow from the mean electronic permittivity. The principal indices are listed lowest first, and the birefringence is their spread.", "Tensors have x along a and y in the plane of a and b, and a Born tensor is that of the atom at its site's listed position, with a row for each direction of the field.", "The structure's stability wasn't tested in HSE06.", "The remaining notes are on the crystal's structure and ground state.", "The gap in r²SCAN is typically 20 to 30% too narrow, by our tests."], "caution": "Some of these results are doubtful; see the notes after them.", "values": {"electronic_permittivity": 8.71, "refractive_index": 2.95, "principal_refractive_indices": [2.935, 2.935, 2.982], "birefringence": 0.046, "reflectance_below_the_gap": 0.244, "electronic_polarisability_Å3_per_formula_unit": 16.1, "electronic_permittivity_tensor": [[8.62, 0, 0], [0, 8.62, 0], [0, 0, 8.89]], "born_charges_e": [{"site": "Al", "mean": 2.15, "tensor": [[2.2, 0, 0], [0, 2.11, -0.13], [0, 0.02, 2.14]]}, {"site": "Si", "mean": -1.71, "tensor": [[-1.7, 0.03, 0], [-0.03, -1.7, 0], [0, 0, -1.75]]}, {"site": "Se", "mean": -2.59, "tensor": [[-2.62, -0.07, 0], [0.07, -2.62, 0], [0, 0, -2.52]]}]}, "structure": {"cell": {"a": 5.702, "c": 11.528}, "sites": [["Al", "8d", 0.2298, 0.25, 0.125], ["Si", "4a", 0, 0, 0], ["Se", "4b", 0, 0, 0.5]], "relaxed_in": "r²SCAN", "starting_structure": "a calculated one from the Alexandria database"}, "ground_state": {"method": "r²SCAN", "program": "dft", "energy_above_hull_meV_per_atom": 71, "magnetic_order": "none"}, "notes_on_the_results": {"notes": ["Where the gap without exact exchange is narrow or closed, as it is here, HSE06's electronic permittivity can be far off."]}, "run_times": {"this_property": ["HSE06 single point (8 atoms, 3×3×3 k-mesh): 9 s on 16 vCPUs (AMD EPYC).", "HSE06 DFPT permittivity and Born charges with their ground state (8 atoms, 3×3×3 k-mesh, 6×6×6 k-mesh for the field's response in a reduced basis, 8×8×8 k-mesh for the sum of the electric susceptibility, 3×3×3 k-mesh for the exact exchange in that response): 10 min on 16 vCPUs (AMD EPYC).", "Together these used 2.7 vCPU-hours."]}}